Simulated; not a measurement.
{"formula": "CrTeS", "space_group": "P3m1", "property": "magnetic moments under pressure", "method": {"name": "r²SCAN+rVV10, from cells of slightly less and more volume with the shape and atoms relaxed, at 0 K", "program": "dft", "known_error": "In our tests of r²SCAN on three strongly magnetic metals, the net moment's fall with pressure was within 12% of the measured one in two of them, but three times too small in YFe₂, and in 29 crystals whose d ln m/d ln V was 1 or more, another meta-GGA found no magnetic order in half, and typically differed by a factor of two in the rest."}, "notes": ["Its molecules, chains or layers are only weakly bound to one another, so the modulus, and any slope per GPa, is rough.", "The values leave out spin–orbit coupling.", "The remaining notes are on the crystal's structure and ground state.", "Without a U, r²SCAN+rVV10 can turn an insulating sulfide or selenide with moments into a metal, as r²SCAN did GaV₄S₈ in our tests, though most such metals had no gap in HSE06 either.", "r²SCAN+rVV10 can give a metal moments that are too large, or that the real one lacks, and can choose the wrong order.", "r²SCAN's large moments on Cr made several metals' volumes over 5% too large in our tests."], "values": {"log_moment_slope_with_log_volume": 0.24, "hydrostatic_bulk_modulus_GPa": 33.6}, "structure": {"cell": {"a": 3.476, "c": 6.317}, "sites": [["Cr", "1a", 0, 0, 0], ["Te", "1b", "1/3", "2/3", 0.304], ["S", "1c", "2/3", "1/3", 0.8152]], "relaxed_in": "r²SCAN+rVV10", "starting_structure": "a calculated one from the Alexandria database"}, "ground_state": {"method": "r²SCAN+rVV10", "program": "dft", "energy_above_hull_meV_per_atom": 114, "magnetic_order": "ferromagnetic"}, "notes_on_the_results": {"notes": ["With 2% less and more volume (steps of 0.02 in ln V), and the shape and atoms relaxed, in the same magnetic order, the pressure changes by +0.74 and −0.61 GPa, which is a bulk modulus of 33.6 GPa. Each 1% of volume changes a by 0.13% and c by 0.75%.", "The integral of the spin density's size, which is 1.15 μB per atom, changes by −0.51% when squeezed and by +0.46% when stretched, so d ln m/d ln V is 0.24. The net moment changes by −0.009 and +0.005 μB per formula unit."]}, "run_times": {"this_property": ["r²SCAN+rVV10 relaxation in a fixed cell, 5 runs (3 atoms, 3,600 k-points, spin-polarised): from 15 s (1 step) to 34 s (4 steps) on 16 vCPUs, summing to 1.9 min."]}}